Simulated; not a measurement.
{"formula": "Ba3LuCrS6", "space_group": "R-3c", "property": "relaxed structure and formation energy", "method": {"name": "r²SCAN+rVV10", "program": "dft"}, "notes": ["A learned potential took the relaxation's first steps, and DFT finished it. No distortion of lower symmetry was looked for, except any that an order of spins or orbitals brings, so the crystal may be unstable against one.", "The hull is built from a list of measured and predicted phases of these elements, in the same method. Most of those were relaxed by a learned potential and then loosely by DFT, which in a few left the potential's cell as it was.", "In our tests the cohesive energies of 22 transition metals missed by 0.4 eV per atom on average, and a compound carries its elements' errors in proportion.", "Our list of phases has no other structure of this formula, so none was compared.", "Without a U, the gap in r²SCAN+rVV10 of a compound with moments on an open d shell can be several times too narrow.", "r²SCAN+rVV10 can choose the wrong magnetic order, or give one to a crystal that really has none."], "structure": {"cell": {"a": 11.931, "c": 13.345}, "sites": [["Ba", "18e", 0.3765, 0, 0.25], ["Lu", "6a", 0, 0, 0.25], ["Cr", "6b", 0, 0, 0], ["S", "36f", 0.0245, 0.1742, 0.3871]], "relaxed_in": "r²SCAN+rVV10", "before_relaxation": {"source": "a guess, made by putting other elements into another crystal's structure, and relaxing or resizing it with learned potentials", "space_group": "R-3c", "cell": {"a": 12.032, "c": 13.455}, "sites": [["Ba", "18e", 0.376, 0, 0.25], ["Lu", "6a", 0, 0, 0.25], ["Cr", "6b", 0, 0, 0], ["S", "36f", 0.0246, 0.174, 0.3867]]}}, "values": {"formation_energy_eV_per_atom": -2.195, "energy_above_hull_meV_per_atom": 0, "cohesive_energy_eV_per_atom": 5.24, "band_gap_eV": 2.26, "gap_is_direct": true, "least_direct_gap_eV": 2.26, "density_g_per_cm3": 5.03, "volume_Å3_per_atom": 24.93, "magnetic_order": "antiferromagnetic", "kind_of_order_is_decided_in_this_method": true, "net_moment_μB_per_formula_unit": 0.0, "dimensions_of_bonding": 3, "is_polar": false, "nearest_neighbours_Å": {"Cr–S": 2.46, "Lu–S": 2.67, "Ba–S": 3.16}, "neighbours": {"Ba": "8 S at 3.16 to 3.29 Å", "Lu": "6 S at 2.67 Å [distorted LuS₆ trigonal prism]", "Cr": "6 S at 2.46 Å [CrS₆ octahedron, angles 86 to 94°]", "S": "1 Cr at 2.46 Å, 1 Lu at 2.67 Å and 4 Ba at 3.16 to 3.29 Å"}, "shortest_distances_of_other_pairs_Å": {"Lu–Cr": 3.34, "Ba–Cr": 3.91}, "lowest_mixture_of_other_formulas": [{"formula": "BaS", "space_group": "Fm-3m", "share_of_atoms": 0.364, "formation_energy_eV_per_atom": -2.448, "structure_is_from": "the Materials Project"}, {"formula": "BaCr2S4", "space_group": "Pmmn", "share_of_atoms": 0.318, "formation_energy_eV_per_atom": -1.484, "structure_is_by_analogy": true}, {"formula": "BaLu2S4", "space_group": "Pnma", "share_of_atoms": 0.318, "formation_energy_eV_per_atom": -2.457, "structure_is_from": "the Materials Project"}], "energy_above_that_mixture_meV_per_atom": -51}, "notes_on_the_results": {"notes": ["Through its 8 S, Ba shares faces with 4 Ba and 2 Cr, edges with 4 Ba and 3 Lu, and corners with 4 Ba, 2 Lu and 2 Cr. Through its 6 S, Lu shares faces with 2 Cr, edges with 9 Ba, and corners with 6 Ba. Through its 6 S, Cr shares faces with 6 Ba and 2 Lu, and corners with 6 Ba.", "The formation energy is relative to bcc Ba, hcp Lu (ferromagnetic in r²SCAN+rVV10, unlike the real metal; the moments lower that metal by about 25 meV per Lu atom), antiferromagnetic bcc Cr and orthorhombic S₈.", "The relaxed crystal is itself among the listed phases, one built by analogy with a form of Ba₃SmInS₆.", "The band gap is direct, at Γ."], "on_the_method": {"known_error": "On compounds with a large volume per atom in our tests, it missed measured formation enthalpies by 0.06 eV per atom and volumes by 1.7% on average. Its competing phases and elements may have used any of our builds. Put on one zero, their energies agreed within 0.13 meV per atom in nine of ten, but about one magnetic run in fifty ended in another state."}}, "run_times": {"relaxation_and_ground_state": ["The learned potential PET-OMat, first guess at the structure, which DFT may not use (22 atoms): 10 s on 4 vCPUs (Intel Xeon).", "r²SCAN+rVV10 single point, 8 runs (spin-polarised): from 6 s (22 atoms, 3×3×3 k-mesh, light settings) to 22 s (44 atoms, 8 k-points, light settings) on 16 vCPUs, summing to 94 s.", "r²SCAN+rVV10 single point, 2 runs (22 atoms, light settings): 16 s (3×3×3 k-mesh) and 26 s (16 k-points, spin-polarised) on 4 vCPUs (Intel Xeon).", "r²SCAN+rVV10 relaxation (22 atoms, 3×3×3 k-mesh, spin-polarised, 5 steps): 18 s on 16 vCPUs (Intel Xeon).", "r²SCAN+rVV10 single point with band energies, 2 runs (22 atoms, 108 k-points, spin-polarised): 17 s (bands at 3 k-points) and 29 s (bands at 34 k-points) on 16 vCPUs (Intel Xeon).", "Together these used 46 vCPU-minutes."]}}